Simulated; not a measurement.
{"formula": "Mg(HSeO3)2", "space_group": "P2_1/c", "property": "dielectric response", "method": {"name": "r²SCAN perturbation theory, at 0 K", "program": "dft"}, "notes": ["Harmonic stretches of bonds to H lie several per cent above the real ones.", "Any group that turns in the real crystal, and would add to the static permittivity, is held here in one orientation.", "The indices and the reflectance, at normal incidence, hold well below the gap and above the vibrations, and the polarisability is by Clausius and Mossotti's relation. A single permittivity is a mean over directions, and the single index and the reflectance follow from the mean electronic permittivity. The principal indices are listed lowest first, and the birefringence is their spread.", "Tensors have x along a and y in the plane of a and b, and a Born tensor is that of the atom at its site's listed position, with a row for each direction of the field. An element's sites are numbered in the structure's order.", "The listed frequencies are harmonic, at Γ and transverse, with each degenerate set given once. Stability away from Γ wasn't calculated.", "The remaining notes are on the crystal's structure and ground state.", "The gap in r²SCAN is typically 20 to 30% too narrow, by our tests."], "structure": {"cell": {"a": 5.575, "b": 5.259, "c": 10.552, "beta": 120.9}, "sites": [["Mg", "2a", 0, 0, 0], ["H", "4e", 0.2968, 0.0394, 0.5273], ["Se", "4e", 0.3226, 0.6824, 0.3348], ["O", "4e", 0.1745, 0.5753, 0.7202], ["O", "4e", 0.2572, 0.7527, 0.9714], ["O", "4e", 0.3141, 0.2165, 0.5677]], "relaxed_in": "r²SCAN", "starting_structure": "a calculated one from the Materials Project"}, "values": {"static_permittivity": 5.85, "electronic_permittivity": 2.92, "ionic_permittivity": 2.94, "refractive_index": 1.71, "principal_refractive_indices": [1.675, 1.7, 1.75], "birefringence": 0.075, "reflectance_below_the_gap": 0.068, "electronic_polarisability_Å3_per_formula_unit": 12.4, "static_permittivity_tensor": [[6.21, 0, 0.76], [0, 5.29, 0], [0.76, 0, 6.07]], "electronic_permittivity_tensor": [[2.93, 0, 0.07], [0, 2.81, 0], [0.07, 0, 3.02]], "born_charges_e": [{"site": "Mg", "mean": 2.41, "tensor": [[2.66, 0.1, 0.1], [0.03, 1.97, -0.19], [-0.23, 0.3, 2.59]]}, {"site": "H", "mean": 0.73, "tensor": [[0.18, 0.07, -0.04], [-0.07, 1.39, 0.41], [-0.13, 0.8, 0.62]]}, {"site": "Se", "mean": 2.65, "tensor": [[2.76, 0.22, 0.24], [0.38, 2.14, -0.45], [0.27, -0.45, 3.04]]}, {"site": "O1", "mean": -1.51, "tensor": [[-1.09, -0.22, -0.14], [-0.18, -1.51, -0.54], [-0.19, -1.1, -1.93]]}, {"site": "O2", "mean": -1.57, "tensor": [[-1.55, -0.09, 0.53], [0.17, -1.44, -0.02], [0.58, 0.5, -1.71]]}, {"site": "O3", "mean": -1.5, "tensor": [[-1.63, -0.41, -0.65], [-0.01, -1.56, -0.19], [-0.41, -0.58, -1.32]]}], "infrared_active_frequencies_cm-1": [80, 103, 124, 126, 152, 163, 165, 256, 265, 272, 279, 298, 309, 318, 325, 415, 418, 431, 437, 494, 500, 587, 597, 754, 772, 868, 870, 889, 894, 1247, 1247, 2913, 2948], "permittivity_that_each_adds": [0.09, 0.04, 0.01, 0.09, 0.01, 0.02, 0.04, 0.12, 0.02, 0.29, 0.2, 0.05, 0.54, 0.32, 0.01, 0.12, 0.0, 0.09, 0.01, 0.18, 0.05, 0.17, 0.0, 0.17, 0.0, 0.06, 0.05, 0.06, 0.01, 0.0, 0.01, 0.03, 0.06], "other_optical_frequencies_cm-1": [76, 77, 88, 109, 120, 139, 160, 169, 227, 229, 258, 273, 345, 350, 378, 386, 475, 481, 575, 585, 745, 774, 857, 857, 871, 922, 1291, 1294, 2864, 2866], "highest_polar_longitudinal_frequency_cm-1": 3045}, "ground_state": {"method": "r²SCAN", "program": "dft", "energy_above_hull_meV_per_atom": 0, "magnetic_order": "none"}, "notes_on_the_results": {"notes": ["Of the 2.94 that the ions add to the mean permittivity, 0.54 comes from the vibration at 309 cm⁻¹ (kinetic energy 58% Mg and 37% O), 0.32 from that at 318 cm⁻¹ (53% Mg and 39% O) and 0.29 from that at 272 cm⁻¹ (51% Mg and 40% O). The lowest vibration that adds 0.1 or more is at 256 cm⁻¹ (72% Mg and 18% O), and adds 0.12. The polar vibrations' mean frequency, weighted by what each adds and taken over inverse squares, is 289 cm⁻¹. That leaves out those under 103 cm⁻¹, which together add only 0.09.", "The lowest optical vibration's kinetic energy is 65% O and 34% Se, and the highest one's 93% H.", "The structure's symmetry forbids piezoelectricity."], "on_the_method": {"known_error": "In our tests against measurements, in r²SCAN, electronic permittivities of main-group and closed-shell compounds were typically 4% too high (65 crystals), and static ones under 20 were 4% off (85, mostly measured at room temperature), but no tested crystal was molecular or hydrogen-bonded."}}, "run_times": {"this_property": ["r²SCAN DFPT Γ-point phonons, permittivity and Born charges with their ground state (22 atoms, 36 k-points, further k-points of its own for the field's response): 59 s on 16 vCPUs (Intel Xeon)."]}}